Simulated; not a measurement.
{"formula": "Ag4AuGa", "space_group": "Amm2", "property": "Mössbauer parameters", "of": {"nucleus": "197Au"}, "method": {"name": "r²SCAN", "program": "dft", "known_error": "Those of linear gold(I) were 11 to 38% too small, and those of square-planar gold(III) up to 1.9 mm/s off, most of all where the measured one is near zero."}, "notes": ["Spin–orbit coupling is left out, which can move the gradients at and beside Au. In our tests it moved some heavy elements' by next to nothing, and Bi's in Bi₂Se₃ by over half."], "values": {"sites": {"Au": {"isomer_shift_mm_per_s": null, "quadrupole_splitting_mm_per_s": -0.47, "Vzz_1e21_V_per_m2": -4.42, "asymmetry": 0.16, "Vzz_axis": "along b (towards a neighbouring Au)"}}}, "structure": {"cell": {"a": 4.717, "b": 2.917, "c": 14.918}, "sites": [["Ag", "2a", 0, 0, 0], ["Ag", "2a", 0, 0, 0.3365], ["Ag", "2b", 0.5, 0, 0.1107], ["Ag", "2b", 0.5, 0, 0.7831], ["Au", "2a", 0, 0, 0.6695], ["Ga", "2b", 0.5, 0, 0.4456]], "relaxed_in": "r²SCAN", "starting_structure": "a calculated one from the Alexandria database"}, "ground_state": {"method": "r²SCAN", "program": "dft", "energy_above_hull_meV_per_atom": 55, "magnetic_order": "none"}, "notes_on_the_results": {"notes": ["The parameters are for atoms at rest. Velocities are for the γ ray of 77.3 keV. The splitting has the sign of eQVzz, for the ground level's tabulated quadrupole moment Q of +547 mb (Stone, IAEA, INDC(NDS)-0833, 2021).", "At Au the isomer shift comes out as +0.83 mm/s.", "By Löwdin's projections in the DFT code, Au's d orbitals hold 9.80 electrons, and dxy + dx²−y² − (dxz + dyz)/2 − dz² is +0.02, with z along the axis of Vzz. These counts move charge from anions to cations, so they compare only between sites with like neighbours, and to about 0.03 electron. A positive imbalance makes Vzz more positive, but uneven p orbitals, which aren't counted, often outweigh it.", "The isomer shift is against a source in Pt, from the density at the nucleus by a straight line that is fitted to the measured shifts of 12 sites. It misses those by nearly a fifth of their range, so the shift isn't given as a value."]}, "run_times": {"this_property": ["r²SCAN single point with electric field gradients (6 atoms, 3,840 k-points): 89 s on 4 vCPUs (Intel Xeon).", "r²SCAN single point with electric field gradients on a coarser k-mesh as a check (6 atoms, 1,800 k-points): 84 s on 4 vCPUs (Intel Xeon).", "r²SCAN single point (6 atoms, 972 k-points): 62 s on 4 vCPUs (Intel Xeon).", "Together these used 16 vCPU-minutes."]}}